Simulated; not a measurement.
{"material": "amorphous Hf₅₃Al₁₉Nb₁₇Zr₁₁ oxide", "nominal_atomic_percent": {"Al": 6.35, "Hf": 17.73, "Nb": 5.69, "O": 66.56, "Zr": 3.68}, "how_its_cells_were_made": "The learned potential PET-MAD-S 1.6 cooled 6 melts of about 100 atoms (starting temperature 4100 to 4400 K) at 89 to 97 K/ps, with its pressure corrected to DFT's, to 45% of their starting temperature, and then to 300 K in a few ps. VASP, in r²SCAN+rVV10 without spin, then relaxed each glass's atoms and volume at 0 K. Springs kept the hot anions from pairing. So fast a quench leaves more disorder than a real glass has, and the composition may really crystallise or unmix.", "cell": "Number 2 of 6. One cell's values scatter about the glass's.", "atoms_in_the_cell": {"Al": 7, "Hf": 18, "Nb": 5, "O": 67, "Zr": 4}, "structure": {"method": "A learned potential's quench, last relaxed in r²SCAN+rVV10 by our DFT code.", "cubic_cell_side_angstrom": 10.884, "positions_angstrom": {"Al": [[7.32, 6.27, 6.41], [4.4, 5.77, 0.67], [1.32, 2.07, 4.17], [9.47, 4.75, 8.02], [7.27, 9.13, 7.7], [10.01, 6.01, 10.32], [5.7, 5.61, 3.75]], "Hf": [[3.82, 7.83, 5.85], [2.03, 5.3, 7.22], [2.73, 3.35, 1.34], [10.15, 7.88, 7.42], [9.7, 0.14, 4.19], [4.37, 2.65, 5.63], [2.47, 5.32, 3.82], [0.75, 7.79, 4.45], [7.07, 1.86, 7.77], [2.01, 0.08, 9.86], [5.06, 6.86, 8.9], [1.97, 10.53, 6.12], [10.0, 4.83, 4.97], [9.79, 10.73, 9.32], [10.18, 2.1, 6.87], [3.69, 8.39, 2.66], [0.21, 10.19, 1.61], [0.05, 2.76, 10.53]], "Nb": [[4.94, 0.54, 2.55], [6.94, 8.5, 4.35], [7.12, 6.66, 0.94], [4.53, 10.42, 8.31], [7.31, 1.86, 0.39]], "O": [[8.02, 7.89, 6.65], [10.41, 4.43, 9.6], [0.59, 8.97, 6.24], [0.56, 0.85, 3.11], [8.03, 0.27, 10.37], [3.56, 6.8, 7.53], [1.78, 9.48, 0.52], [9.75, 9.38, 0.34], [2.66, 1.39, 5.21], [0.1, 4.37, 7.03], [4.33, 6.73, 4.09], [4.09, 1.89, 1.69], [7.6, 7.99, 2.45], [0.13, 1.56, 8.65], [3.3, 5.18, 1.98], [2.23, 2.19, 10.39], [7.21, 8.21, 10.78], [5.93, 5.9, 10.46], [5.38, 4.0, 4.31], [5.75, 8.39, 5.81], [4.19, 4.02, 0.0], [2.04, 7.34, 2.87], [2.3, 3.28, 3.34], [0.99, 6.89, 8.18], [2.61, 9.04, 4.68], [3.38, 6.51, 10.17], [3.43, 10.38, 2.39], [4.74, 1.79, 7.55], [8.21, 9.74, 4.75], [0.79, 3.67, 1.14], [5.56, 9.4, 3.4], [0.15, 0.57, 5.79], [0.06, 3.01, 5.0], [6.86, 2.39, 2.13], [6.49, 2.77, 6.12], [8.96, 2.61, 0.23], [0.59, 9.59, 9.0], [5.74, 8.69, 8.56], [4.7, 7.52, 1.29], [9.31, 6.42, 8.7], [6.97, 6.47, 4.64], [5.3, 1.34, 4.24], [10.69, 9.21, 3.39], [8.69, 3.13, 7.97], [0.43, 6.93, 0.06], [8.88, 9.18, 8.47], [3.82, 9.7, 6.68], [4.15, 0.62, 9.87], [6.44, 10.75, 7.66], [0.5, 5.62, 3.77], [3.01, 4.0, 8.3], [6.33, 2.44, 9.69], [3.33, 9.24, 9.29], [8.58, 5.09, 6.47], [8.83, 0.72, 7.6], [6.04, 5.5, 2.06], [8.47, 4.26, 3.84], [10.22, 6.87, 5.63], [3.05, 4.26, 5.65], [2.12, 6.58, 5.52], [9.02, 0.1, 2.3], [6.08, 5.91, 7.55], [8.66, 1.65, 4.99], [6.3, 0.12, 1.22], [0.19, 0.68, 0.08], [8.71, 5.84, 0.61], [2.5, 0.41, 7.92]], "Zr": [[7.22, 2.82, 4.13], [7.91, 9.66, 1.09], [1.79, 7.78, 9.91], [4.03, 2.71, 9.39]]}}, "density": {"method": "The volume that VASP's r²SCAN+rVV10 gave after the learned potential's quench.", "known_error": "It was 4% from the measured density (root mean square) in 45 oxide glasses and dense films.", "g_per_cm3": 6.83}, "thermal_conductivity": {"method": "Calculated by the harmonic theory of Allen and Feldman, in r²SCAN+rVV10 without spin, by our plane-wave PAW DFT code. That relaxed the cell's atoms again at its volume, to 0.003 eV/Å, and found its force constants by perturbation theory, at 500 eV and Γ. They were interpolated to 4×4×4 wavevectors, with the long-ranged forces of the Born charges. A mode's diffusivity sums its couplings to the others by the heat flux, and we gave that sum's delta function a Gaussian's standard deviation of 1.2 meV, which is four spacings of the lower half of the modes. The modes have Bose–Einstein statistics, and the structure is frozen at every temperature. Anharmonicity, the long free paths of sound waves, any electrons' heat and a film's interfaces are left out.", "known_error": "It usually reads low, and it failed its check on films. For about 55 bulk oxide glasses at room temperature, it gave a median 0.8 of the measured value, and 0.65 to 1.1 for eight in ten. About a quarter of those were measured as diffusivities, which we multiplied by our own heat capacities. For 19 oxide and nitride films the median was 0.8 too, but that range was 0.5 to 1.6, and it predicted the changes between one laboratory's films no better than assuming none. In–Zn and In–Ga–Zn oxides read 0.45 to 0.75, and no oxide of Hf or Zr could be checked. Other temperatures are nearly unchecked, and the cold values can be much lower still, as Si₃N₄'s was at 100 K.", "at_300_k_w_per_m_k": 0.779, "along_x_y_and_z_at_300_k_w_per_m_k": [0.807, 0.771, 0.759], "by_temperature_w_per_m_k": {"100 K": 0.371, "150 K": 0.519, "200 K": 0.632, "250 K": 0.716, "300 K": 0.779, "400 K": 0.859, "500 K": 0.906, "600 K": 0.934}}, "dielectric_response": {"method": "Perturbation theory in r²SCAN+rVV10 by our DFT code, on a shifted 2×2×2 mesh, with the ions' part from the harmonic modes at Γ. One soft mode can dominate that part in a cell.", "known_error": "These weren't themselves checked against measurements. In 356 oxide cells both constants were a median 2% above those of a method in VASP, whose static constant erred by about 25% against measured oxides. That one was 1.6 to 1.8 times too high for five of nine films with much La or Zr, and only 0.4 to 0.6 of the four highest measured constants, those of Nb₂O₅, SrTa₂O₆, LaLuO₃ and a bismuth borate.", "electronic_dielectric_constant": 4.05, "static_dielectric_constant": 15.4, "mean_born_charges_e": {"Al": 3.08, "Hf": 4.89, "Nb": 5.45, "O": -2.34, "Zr": 5.03}}, "run_times": ["r²SCAN+rVV10 relaxation, perturbation theory with a field and Allen–Feldman sums in our DFT code (101 atoms): 670 s on 16 vCPUs (AMD EPYC)."]}